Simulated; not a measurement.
{"title": "First ligand exchange, on hydroxylated α-Al₂O₃(0001), with 15.3 bridging OH per nm²: Al(iPr)₃ binds at O–H and loses iPr as C₃H₈", "sort": "first ligand exchange", "process": "Steps of this sort occur in a precursor's half-cycle of atomic layer deposition. These molecules and this surface are one of many combinations that were calculated for comparison, and need not be a working process.", "equation": "O–H* + Al(iPr)₃ → O–Al(iPr)₂* + C₃H₈", "notation": "A star marks what is bound to the surface. iPr is isopropyl.", "surface": "hydroxylated α-Al₂O₃(0001), with 15.3 bridging OH per nm²", "molecules": ["Al(iPr)₃, triisopropylaluminium", "C₃H₈, propane"], "series": [{"series": "on several surfaces: Al(iPr)₃ binds at X–H and loses iPr as C₃H₈", "what_changes": "the surface", "here": "hydroxylated α-Al₂O₃(0001), with 15.3 bridging OH per nm²"}, {"series": "on hydroxylated α-Al₂O₃(0001), with 15.3 bridging OH per nm²: AlL₃ binds at O–H and loses L as HL", "what_changes": "the ligand L", "here": "iPr"}], "method": {"slab": "The slab was cut from the bulk crystal, with 4 Al–O₃–Al layers, of which the lowest is held. Each outer Al was replaced by three H. Its back is bare and relaxed. The cell has r²SCAN+rVV10's own lattice constants. For this record DFT relaxed all but the 35 held atoms of the slab's 154 (Al₄₉H₂₁O₈₄), in a periodic cell of 12.58 by 12.58 Å at 120° (1.37 nm²) that is 25 Å high. Any DFT that went into making the slab beforehand, as for its lattice constants, was done in our DFT code, another plane-wave PAW code.", "dft": "Plane-wave PAW DFT in VASP 6.6.1, with a cutoff of 500 eV, the Γ point alone, Gaussian smearing of 0.01 eV and a dipole correction. Each gas is one molecule in a box, at the same cutoff. The PAW datasets are VASP's Al, C_GW_new, H_GW and O_GW_new, whose projectors are applied in real space on slabs. Structures were converged on r²SCAN+rVV10's own forces, to 0.03 eV/Å unless a doubt says otherwise, by our optimiser, in which a learned potential only chooses the next point. Each energy is then a single point from a fresh start, with its total moment held at a whole number. Where a closed shell on a slab had orbitals that polarise easily, or a narrow gap, a start with opposed moments was tried too, and a triplet if that won, if the gap was narrow or, in r²SCAN+rVV10, if one atom had filled and empty levels close together. A molecule with a small gap was tried at other total moments. Other methods began from r²SCAN+rVV10's moments, and on a slab kept an open shell's total. The lowest state is given, and that search can miss a lower one. The values in HSE06-D3(BJ), rev-vdW-DF2 and RPBE are such single points on r²SCAN+rVV10's structures, and not those methods' own minima or saddles. RPBE has no dispersion term, so can put a state that dispersion binds, as it does a large adsorbed molecule, far too high. Short launches in RPBE start each run, seed its spins, and print the charges of r²SCAN+rVV10's orbitals, which they then hold still. Their energies and forces, of which VASP can warn, aren't used.", "search": "Paths were searched with the potential PET-MAD (PET-MAD-S 1.6, learned from r²SCAN without spin), with D3(BJ) added. From 28 choices of reacting atoms it relaxed 332 poses with the bonds half made, tried to climb from 41 of them to saddles, and drove the bonds from 20 other starts, and found 57 paths, repeats included. The choices were of these sorts: at an OH bonded to two Al, with that group's own hydrogen; at an OH bonded to two Al, with the proton of a neighbour, an OH bonded to two Al; at an OH bonded to two Al, with that group's own hydrogen, from a start that also touches an OH bonded to two Al. A second learned potential made 192 further searches for saddles and relaxed 200 poses of the adsorbed gas. 9 of the lowest paths were then tried in DFT. The record gives one that runs downhill from the gas if there is one, and otherwise the lowest, preferring those without side reactions. Each saddle has a negative curvature in DFT, and was followed down on both sides. A lower path, or another reaction altogether, may exist. Any barrier between the gas and the path's start wasn't searched for in DFT.", "zero_point_terms": "They are harmonic, from the vibrations of 14 atoms at and around the reacting bonds, with all the others held. Each is for r²SCAN+rVV10's own states, and needn't suit a method whose value is between others. None is given for a value whose free molecule isn't wholly among those atoms. DFT's are from central differences of 0.03 Å, which soften the turning of an X–H, so that a free H₂'s or HF's reads up to about 200i cm⁻¹. "}, "known_errors": ["This sort of step missed our check against measurements. Against 4 measured apparent activation energies, of silanes with silica's OH and of water with Al–CH₃, with zero-point terms added, r²SCAN+rVV10 was off by 0.27 eV on average (31% of their mean size), and too low in 2. On the same structures the error was 0.26 eV (30%) in HSE06-D3(BJ), 0.28 eV (33%) in rev-vdW-DF2, 0.48 eV (56%) in RPBE. Of 5 differences over 0.3 eV between those cases, r²SCAN+rVV10 had the right sign in 3, and was off by 0.45 eV (55%) on average. One reference was measured in supercritical CO₂, and one is our slope through two measured rates. No barrier of a metal precursor, or on a nitride, was checked. As a rough test of energies, one molecule's ligand exchanges in r²SCAN+rVV10 released this share of a whole cycle's measured heat, which includes the film's condensation: 72% for Al₂O₃. These checks, and any counts of repeated searches, are from calculations in our DFT code, another code. On our DFT code's structures for 81 cases, VASP's barriers and energies differed from that code's by a mean 0.016 eV in r²SCAN+rVV10 (1.4% of their mean size), by 0.009 eV or less in HSE06-D3(BJ) and RPBE (under 1%), and by 0.031 eV in rev-vdW-DF2 (3%). In the 38 quickest of 64 cases that were repeated whole, r²SCAN+rVV10's values differed by a median 0.013 eV (1%). But three of those searches ended with another path or site, and had values up to fourfold, or 1.5 eV, apart.", "In 97 random steps of this kind, searched with one potential, a second search with twice the tries found a path more than 0.1 eV lower, or one with no barrier, in 16, where barriers averaged 0.9 eV. Three slower ones hadn't ended, and neither search can find a mechanism that wasn't among its routes.", "In our DFT code, a finer k-mesh moved barriers and reaction energies by under 0.01 eV on average (under 1%), and by 0.17 eV at most.", "Energies are electronic ones, extrapolated to no smearing, with no zero-point, thermal or entropy terms and no spin–orbit coupling. They hold for this slab and coverage, and the slab's size wasn't varied for this case."], "doubts": ["Some of these results are doubtful; see the notes after them."], "reacting_bonds": {"site_and_mechanism": "at an OH bonded to two Al, with the proton of a neighbour, an OH bonded to two Al", "bonds_to_form": ["H135–C157", "Al155–O128"], "bonds_to_break": ["O114–H135", "Al155–C157"]}, "outcome": "One saddle was found on the path.", "values": [{"quantity": "barrier, for a part of the step", "definition": "The energy of the saddle less that of the path's start.", "eV": {"r²SCAN+rVV10": 0.75, "HSE06-D3(BJ)": 0.81, "rev-vdW-DF2": 0.67, "RPBE": 0.72}, "agreement": "The slab's 3 methods with dispersion span 0.14 eV, or 19% of r²SCAN+rVV10's value.", "zero_point_term_to_add_eV": {"r²SCAN+rVV10": -0.12}}, {"quantity": "saddle's energy from the gas, for a part of the step", "definition": "The energy of the saddle less that of the reactants apart. It's negative where the saddle lies below the gas's level.", "eV": {"r²SCAN+rVV10": -0.94, "HSE06-D3(BJ)": -0.91, "rev-vdW-DF2": -0.75, "RPBE": 1.3}, "agreement": "The slab's 3 methods with dispersion agree on the sign, and span 0.19 eV, or 20% of r²SCAN+rVV10's value. RPBE, without dispersion, has the opposite sign to r²SCAN+rVV10."}, {"quantity": "reverse barrier, for a part of the step", "definition": "The energy of the saddle less that of the path's end.", "eV": {"r²SCAN+rVV10": 2.31, "HSE06-D3(BJ)": 2.43, "rev-vdW-DF2": 2.24, "RPBE": 2.62}, "agreement": "The slab's 3 methods with dispersion span 0.19 eV, or 8% of r²SCAN+rVV10's value.", "zero_point_term_to_add_eV": {"r²SCAN+rVV10": -0.14}}, {"quantity": "largest rise", "definition": "Each method's own largest rise from one state to a later one, between the reactants and the products, among the states that it calculated. In r²SCAN+rVV10 it's from the path's start to the saddle.", "eV": {"r²SCAN+rVV10": 0.75, "HSE06-D3(BJ)": 0.81, "rev-vdW-DF2": 0.67, "RPBE": 1.3}, "agreement": "The slab's 3 methods with dispersion span 0.14 eV, or 19% of r²SCAN+rVV10's value.", "zero_point_term_to_add_eV": {"r²SCAN+rVV10": -0.12}}, {"quantity": "adsorption energy", "definition": "The energy of the path's start less that of the reactants apart. It's negative where the gas binds, before it reacts. Only places near the reacting sites were searched.", "eV": {"r²SCAN+rVV10": -1.69, "HSE06-D3(BJ)": -1.72, "rev-vdW-DF2": -1.42, "RPBE": 0.57}, "agreement": "The slab's 3 methods with dispersion agree on the sign, and span 0.30 eV, or 18% of r²SCAN+rVV10's value. RPBE, without dispersion, has the opposite sign to r²SCAN+rVV10."}, {"quantity": "reaction energy", "definition": "The energy of the products apart less that of the reactants apart. It's negative where the step releases energy. The surface after was relaxed from this path's end, and may not be in its lowest form.", "eV": {"r²SCAN+rVV10": -2.83, "HSE06-D3(BJ)": -2.89, "rev-vdW-DF2": -2.62, "RPBE": -1.58}, "agreement": "The slab's 3 methods with dispersion agree on the sign, and span 0.27 eV, or 10% of r²SCAN+rVV10's value. RPBE, without dispersion, has the same sign as r²SCAN+rVV10."}, {"quantity": "reaction energy to the lowest product found", "definition": "The same equation's energy, to the lowest product of a separate search over sites and conformers, which a learned potential proposed and DFT relaxed. No path to that product was calculated. This case's series take this value. Its route or site, before it relaxed: at an OH bonded to two Al, with that group's own hydrogen. In it O114 is bonded to Al155, Al110 and Al100; Al155 is bonded to O114, O121, C177 and C157.", "eV": {"r²SCAN+rVV10": -3.02, "HSE06-D3(BJ)": -3.06, "rev-vdW-DF2": -2.78, "RPBE": -1.61}, "agreement": "The slab's 3 methods with dispersion agree on the sign, and span 0.28 eV, or 9% of r²SCAN+rVV10's value. RPBE, without dispersion, has the same sign as r²SCAN+rVV10."}, {"quantity": "reaction energy before anything leaves", "definition": "The energy of the path's end less that of the reactants apart.", "eV": {"r²SCAN+rVV10": -3.26, "HSE06-D3(BJ)": -3.34, "rev-vdW-DF2": -3.0, "RPBE": -1.32}, "agreement": "The slab's 3 methods with dispersion agree on the sign, and span 0.34 eV, or 10% of r²SCAN+rVV10's value. RPBE, without dispersion, has the same sign as r²SCAN+rVV10."}, {"quantity": "desorption energy of what leaves", "definition": "The energy of the products apart less that of the path's end. It includes the surface's relaxation afterwards, and no barrier to it was searched for.", "eV": {"r²SCAN+rVV10": 0.42, "HSE06-D3(BJ)": 0.45, "rev-vdW-DF2": 0.38, "RPBE": -0.25}, "agreement": "The slab's 3 methods with dispersion agree on the sign, and span 0.07 eV, or 17% of r²SCAN+rVV10's value. RPBE, without dispersion, has the opposite sign to r²SCAN+rVV10."}], "notes": ["Where two minima follow each other on the path, the saddle between them wasn't located. They can differ in conformation or in bonding.", "No rate is given, since the barrier or the vibrations that were calculated don't support one.", "HSE06-D3(BJ)'s exact exchange is on VASP's coarser grid (PRECFOCK = Fast). "], "states": {"about": "All of these are r²SCAN+rVV10's, unless a key names another method. An atom's number is its place in the cell, and a bonded neighbour is any atom within about 1.3 times the sum of the covalent radii, which at a saddle can be a mere contact. Energies count from the surface before the step, with any arriving gas far away. An imaginary wavenumber is from DFT's curvature along a direction that the optimiser's model gave, so its size is roughly a lower limit. Stiff vibrations are the harmonic ones above 1300 cm⁻¹, of the atoms around the reacting bonds alone. A slab's gap and edges are those of the whole thin slab at its k-points, surface states and underside included, so they aren't the material's own. Where a molecule has no bound empty level, its LUMO is a state of its box. The dipole is the whole cell's, and is positive where its positive end is on top. Bader's charges are from VASP's smooth valence density, in basins that critic2 found, and in tests lay up to 0.23 e from those of our DFT code (about 6% of Si's, and 10% of H's). ", "in_order": [{"state": "the surface before the step", "is": "a minimum", "lengths_Å": {"O114–H135": 0.96}, "stiff_vibrations_per_cm": [3583, 3807], "bonded_neighbours_Å": {"O114": "H135 0.96, Al110 1.83, Al100 1.94", "O128": "H151 0.97, Al109 1.82, Al100 1.92", "H135": "O114 0.96"}, "bader_charges_e": {"O114": -1.45, "O128": -1.53, "H135": 0.61}, "gap_eV": {"r²SCAN+rVV10": 4.97, "HSE06-D3(BJ)": 5.65}, "band_edges_from_the_vacuum_eV": {"r²SCAN+rVV10": {"highest_filled": -5.57, "lowest_empty": -0.6}, "HSE06-D3(BJ)": {"highest_filled": -6.32, "lowest_empty": -0.67}}, "dipole_e_Å": 0.85}, {"state": "the arriving gas", "is": "a molecule of AlC₉H₂₁", "lengths_Å": {"Al155–C157": 1.97}, "stiff_vibrations_per_cm": [1309, 2984], "bonded_neighbours_Å": {"Al155": "C167 1.97, C157 1.97, C177 1.98", "C157": "H162 1.10, C156 1.53, C158 1.54, Al155 1.97"}, "bader_charges_e": {"Al155": 2.2, "C157": -0.58}, "homo_lumo_gap_eV": {"r²SCAN+rVV10": 4.45, "HSE06-D3(BJ)": 5.16}}, {"state": "the path's start", "is": "a minimum", "energy_eV": -1.69, "lengths_Å": {"H135–C157": 2.07, "Al155–O128": 1.95, "O114–H135": 0.97, "Al155–C157": 2.04}, "stiff_vibrations_per_cm": [1307, 2933, 3328, 3527], "bonded_neighbours_Å": {"O114": "H135 0.97, Al110 1.81, Al100 1.88", "O128": "H151 0.99, Al109 1.91, Al155 1.95, Al100 2.24", "H135": "O114 0.97", "Al155": "O128 1.95, C177 2.02, C167 2.04, C157 2.04", "C157": "H162 1.11, C158 1.54, C156 1.54, Al155 2.04"}, "bader_charges_e": {"O114": -1.5, "O128": -1.57, "H135": 0.65, "Al155": 2.29, "C157": -0.59, "sum over the atoms from the gas": 0.04}, "gap_eV": {"r²SCAN+rVV10": 4.24, "HSE06-D3(BJ)": 4.8}, "dipole_e_Å": 0.16}, {"state": "the saddle", "is": "a saddle", "energy_eV": -0.94, "lengths_Å": {"H135–C157": 1.28, "Al155–O128": 1.84, "O114–H135": 1.43, "Al155–C157": 2.23}, "angles_deg": {"O114–H135–C157": 155, "Al155–C157–H135": 68, "C157–Al155–O128": 110}, "imaginary_wavenumber_per_cm": 784, "stiff_vibrations_per_cm": [1323, 1410, 1652, 2914, 3267], "bonded_neighbours_Å": {"O114": "Al110 1.77, Al100 1.81", "O128": "H151 0.99, Al155 1.84, Al109 1.90, Al100 2.35", "H135": "C157 1.28", "Al155": "O128 1.84, C177 2.00, C167 2.01, C157 2.23, H162 2.02", "C157": "H162 1.11, H135 1.28, C158 1.53, C156 1.53, Al155 2.23"}, "bader_charges_e": {"O114": -1.53, "O128": -1.56, "H135": 0.33, "Al155": 2.31, "C157": -0.4}, "gap_eV": {"r²SCAN+rVV10": 4.47, "HSE06-D3(BJ)": 5.12}, "dipole_e_Å": 0.57, "other_bonds_since_the_reactants": "Al155–H162 formed, and Al100–O128 parted"}, {"state": "intermediate 1", "is": "a minimum", "energy_eV": -1.04, "lengths_Å": {"H135–C157": 1.13, "Al155–O128": 1.8, "O114–H135": 1.91, "Al155–C157": 2.49}, "other_bonds_since_the_reactants": "Al100–O128 parted"}, {"state": "the path's end", "is": "a minimum", "energy_eV": -3.26, "lengths_Å": {"H135–C157": 1.1, "Al155–O128": 1.89, "O114–H135": 3.93, "Al155–C157": 5.1}, "stiff_vibrations_per_cm": [1313, 1358, 1486, 2986, 3036, 3261], "bonded_neighbours_Å": {"O114": "Al155 1.79, Al110 1.81, Al100 1.88", "O128": "H151 0.99, Al109 1.89, Al155 1.89, Al100 2.34", "H135": "C157 1.10", "Al155": "O114 1.79, O128 1.89, C167 2.02, C177 2.04", "C157": "H162 1.10, H135 1.10, C156 1.53, C158 1.53"}, "bader_charges_e": {"O114": -1.65, "O128": -1.57, "H135": -0.05, "Al155": 2.35, "C157": 0.08}, "gap_eV": {"r²SCAN+rVV10": 4.2, "HSE06-D3(BJ)": 4.76}, "dipole_e_Å": 0.36, "other_bonds_since_the_reactants": "O114–Al155 formed, and Al100–O128 parted"}, {"state": "the surface after the step", "is": "a minimum", "lengths_Å": {"Al155–O128": 1.89}, "stiff_vibrations_per_cm": [3266], "bonded_neighbours_Å": {"O114": "Al155 1.79, Al110 1.81, Al100 1.88", "O128": "H151 0.99, Al109 1.89, Al155 1.89, Al100 2.34", "Al155": "O114 1.79, O128 1.89, C167 2.02, C177 2.04"}, "bader_charges_e": {"O114": -1.65, "O128": -1.57, "Al155": 2.35}, "gap_eV": {"r²SCAN+rVV10": 4.16, "HSE06-D3(BJ)": 4.66}, "band_edges_from_the_vacuum_eV": {"r²SCAN+rVV10": {"highest_filled": -5.21, "lowest_empty": -1.05}, "HSE06-D3(BJ)": {"highest_filled": -5.77, "lowest_empty": -1.1}}, "dipole_e_Å": 0.31, "other_bonds_since_the_reactants": "O114–Al155 formed, and Al100–O128 parted"}, {"state": "the leaving gas", "is": "a molecule of C₃H₈", "lengths_Å": {"H135–C157": 1.1}, "stiff_vibrations_per_cm": [1317, 1355, 1489, 3017, 3050], "bonded_neighbours_Å": {"H135": "C157 1.10", "C157": "H135 1.10, H162 1.10, C158 1.52, C156 1.52"}, "bader_charges_e": {"H135": -0.02, "C157": 0.06}, "homo_lumo_gap_eV": {"r²SCAN+rVV10": 7.88, "HSE06-D3(BJ)": 8.31}}]}, "structures": {"about": "Positions in Å of the reacting groups and the atoms that hold them, with the vacuum along +z. The slab is periodic in its plane, so two bonded atoms may be printed a cell apart. The minima and saddles are r²SCAN+rVV10's.", "the path's start": "Al100 1.74 5.21 11.35; Al109 3.59 3.10 11.72; Al110 2.69 7.79 11.71; O114 1.58 6.64 12.56; O128 3.29 4.61 12.85; H135 1.85 6.42 13.47; H151 4.05 5.22 12.69; Al155 3.13 4.62 14.80; C156 0.54 6.41 15.44; C157 2.06 6.21 15.51; C158 2.75 7.58 15.57; H159 0.16 6.89 16.36; H160 0.26 7.07 14.61; H161 -0.03 5.49 15.32; H162 2.22 5.75 16.51; H163 2.54 8.17 14.68; H164 2.39 8.17 16.43; H165 3.83 7.50 15.68; C166 4.75 5.15 17.14; C167 4.97 4.86 15.64; C168 6.03 3.74 15.58; H169 4.13 6.02 17.33; H170 5.71 5.32 17.65; H171 4.28 4.29 17.64; H172 5.43 5.77 15.21; H173 6.89 3.99 16.22; H174 6.46 3.52 14.60; H175 5.63 2.79 15.97; C176 3.07 1.73 15.67; C177 2.16 2.95 15.44; C178 1.39 3.19 16.75; H179 2.48 0.82 15.88; H180 3.69 1.89 16.55; H181 3.76 1.49 14.86; H182 1.40 2.68 14.69; H183 2.06 3.51 17.56; H184 0.90 2.26 17.10; H185 0.61 3.95 16.66", "the saddle": "Al100 1.72 5.25 11.36; Al109 3.59 3.10 11.71; Al110 2.64 7.73 11.78; O114 1.62 6.56 12.62; O128 3.38 4.58 12.89; H135 1.97 6.29 13.98; H151 4.14 5.19 12.69; Al155 3.12 4.65 14.70; C156 0.42 6.67 15.38; C157 1.93 6.46 15.25; C158 2.68 7.77 15.48; H159 0.16 7.01 16.39; H160 0.10 7.43 14.66; H161 -0.16 5.77 15.16; H162 2.19 5.79 16.09; H163 2.44 8.48 14.68; H164 2.38 8.22 16.44; H165 3.76 7.63 15.52; C166 4.56 5.38 17.15; C167 4.84 5.05 15.68; C168 5.90 3.93 15.69; H169 3.89 6.24 17.30; H170 5.49 5.62 17.69; H171 4.11 4.53 17.67; H172 5.30 5.93 15.22; H173 6.77 4.24 16.28; H174 6.30 3.63 14.71; H175 5.51 3.02 16.16; C176 2.95 1.92 15.76; C177 2.04 3.12 15.42; C178 1.21 3.43 16.68; H179 2.35 1.01 15.95; H180 3.52 2.11 16.67; H181 3.69 1.66 14.99; H182 1.35 2.81 14.64; H183 1.83 3.80 17.50; H184 0.71 2.53 17.05; H185 0.43 4.18 16.50", "the path's end": "Al100 1.73 5.23 11.31; Al109 3.59 3.12 11.74; Al110 2.66 7.74 11.76; O114 1.67 6.52 12.68; O128 3.39 4.64 12.84; H135 -1.12 7.97 15.03; H151 4.25 5.12 12.69; Al155 2.44 5.71 14.08; C156 -2.78 9.06 15.88; C157 -1.31 8.67 15.86; C158 -0.40 9.89 15.73; H159 -2.99 9.72 16.73; H160 -3.04 9.60 14.97; H161 -3.44 8.19 15.97; H162 -1.05 8.11 16.76; H163 -0.73 10.52 14.89; H164 -0.45 10.51 16.63; H165 0.65 9.62 15.58; C166 2.56 7.32 16.56; C167 3.38 7.01 15.30; C168 4.82 6.68 15.70; H169 1.52 7.59 16.32; H170 2.99 8.16 17.12; H171 2.51 6.47 17.25; H172 3.38 7.97 14.75; H173 5.25 7.46 16.35; H174 5.50 6.58 14.84; H175 4.88 5.74 16.26; C176 2.58 3.76 16.18; C177 1.51 4.29 15.21; C178 0.24 4.69 15.96; H179 2.21 2.91 16.77; H180 2.90 4.52 16.90; H181 3.48 3.42 15.65; H182 1.26 3.39 14.62; H183 0.41 5.53 16.64; H184 -0.15 3.86 16.57; H185 -0.56 5.00 15.28"}, "notes_on_the_results": {"doubts": ["Al155–C157 parted between intermediate 1 and the path's end, where no saddle was located, so the saddles given are those of other parts of the step."]}, "run_times": ["search for the step's paths with the learned potential PET-MAD and D3(BJ) (185 atoms): 9,749 s on 16 vCPUs (Intel Xeon).", "first guesses at the step's saddles with the learned potential PET-MAD and D3(BJ) (185 atoms): 811 s on 16 vCPUs (AMD EPYC).", "searches for saddles and their ends with a learned potential, and not DFT, 3 runs (185 atoms): 54 to 203 s each on one shared H100.", "turning groups about their bonds, with no energies: 4 s on 4 vCPUs (Intel Xeon).", "relaxations with a learned potential, and not DFT, 2 runs (174 to 185 atoms): 58 to 76 s each on one shared H100.", "checks of the proposed structures with the learned potential PET-MAD and D3(BJ), 2 runs (185 atoms): 96 to 306 s each on 8 vCPUs (AMD EPYC, Intel Xeon).", "r²SCAN+rVV10 relaxation in VASP, with the learned potential PET-MAD choosing the steps, 10 runs (154 to 185 atoms): 356 to 964 s each on 32 vCPUs (AMD EPYC, Intel Xeon).", "r²SCAN+rVV10 single point in VASP, after a rough start in RPBE, 14 runs (154 to 185 atoms): 265 to 950 s each on 32 vCPUs (AMD EPYC, Intel Xeon).", "r²SCAN+rVV10 relaxation of a molecule in VASP, with the learned potential PET-MAD choosing the steps, 3 runs (11 to 31 atoms): 149 to 297 s each on 8 vCPUs (AMD EPYC, Intel Xeon).", "r²SCAN+rVV10 single point of a molecule in VASP, after a rough start in RPBE, 3 runs (11 to 31 atoms): 141 to 200 s each on 8 vCPUs (AMD EPYC, Intel Xeon).", "r²SCAN+rVV10 search for saddles and their ends in VASP, with the learned potential PET-MAD choosing the steps (185 atoms): 23,616 s on 32 vCPUs (Intel Xeon).", "search for the lowest product with the learned potential PET-MAD and D3(BJ) (185 atoms): 676 s on 16 vCPUs (Intel Xeon).", "rev-vdW-DF2 single point in VASP, after a rough start in RPBE, 6 runs (154 to 185 atoms): 248 to 438 s each on 16 vCPUs (AMD EPYC, Intel Xeon).", "RPBE single point in VASP, after a rough start in RPBE, 6 runs (154 to 185 atoms): 199 to 362 s each on 16 vCPUs (AMD EPYC, Intel Xeon).", "HSE06-D3(BJ) single point in VASP, after a rough start in RPBE, 6 runs (154 to 185 atoms): 718 to 1,498 s each on 32 vCPUs (AMD EPYC).", "rev-vdW-DF2 single point of a molecule in VASP, after a rough start in RPBE, 2 runs (11 to 31 atoms): 57 to 4,570 s each on 8 vCPUs (AMD EPYC, Intel Xeon).", "RPBE single point of a molecule in VASP, after a rough start in RPBE, 2 runs (11 to 31 atoms): 23 to 68 s each on 8 vCPUs (Intel Xeon).", "HSE06-D3(BJ) single point of a molecule in VASP, after a rough start in RPBE, 2 runs (11 to 31 atoms): 36 to 169 s each on 8 vCPUs (AMD EPYC, Intel Xeon).", "r²SCAN+rVV10 force constants by finite differences in VASP, 5 runs (154 to 185 atoms): 4,406 to 11,046 s each on 32 vCPUs (AMD EPYC, Intel Xeon).", "r²SCAN+rVV10 force constants by finite differences in VASP, 2 runs (11 to 31 atoms): 1,144 to 4,234 s each on 8 vCPUs (Intel Xeon)."]}